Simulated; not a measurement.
{"formula": "SrAg2In2", "space_group": "C2/m", "property": "orbital make-up of the electronic states", "method": {"name": "r²SCAN, with Löwdin's projections of the states", "program": "our DFT code", "known_error": "In our tests on 61 crystals, our DFT code and VASP agreed within 0.05 eV on a centre and 1 point on a share nine times in ten, but another choice of orbitals often changes a share by 10 to 60% of itself, and typically moves a centre by 0.1 eV, or by 0.3 for an early metal's d and 0.7 for a metal's p."}, "notes": ["Our DFT code projects the states on free atoms' orbitals, made orthogonal by Löwdin's method, and our own script averages over energy, so counts and shares are approximate.", "A shell's centre is the mean energy of the middle 80% of its filled states, over all its element's atoms, and its marks are the means around their 10% and 90% points. Its count includes its share of the bonds, so a formally empty shell has one too.", "Energies are from the Fermi level, and states are counted down to −12 eV, or −17 for In 5s and In 5p. A shell may have gaps between its marks, so its centre is a mean and needn't be a level. Weight in a distant band can pull a mark far out, and the centre too.", "Densities of states are of both spins, and are converged to about 5%, except beside narrow peaks and in dips. Those at the Fermi level are averaged over about 0.1 eV, so beside a steep edge they take in its tail.", "The rest of the states lies in shells that aren't named, such as most elements' outer s, or in no orbital, as between the atoms. Most metals' empty p shells aren't projected on, so their neighbours' counts and shares take in part of that weight.", "The empty d shell of Sr is projected on for the shares, and not for the counts.", "The d shell of Sr is wide enough to take in part of the neighbours' states, so its weight at the Fermi level can be too high.", "These states are calculated without spin–orbit coupling, which would split In 5p."], "caution": "The crystal's structure or ground state is in some doubt; see the notes after the results.", "structure": {"cell": {"a": 6.948, "b": 7.108, "c": 6.138, "beta": 121.43}, "sites": [["Sr", "2a", 0, 0, 0], ["Ag", "4h", 0, 0.209, 0.5], ["In", "4i", 0.3967, 0, 0.728]], "relaxed_in": "r²SCAN", "starting_structure": "a calculated one from the Alexandria database"}, "values": {"filled_shells": {"Ag 4d": {"electrons_per_atom": 9.8, "centre_eV": -5.12, "lower_mark_eV": -5.8, "upper_mark_eV": -4.5}, "In 5s": {"electrons_per_atom": 1.4, "centre_eV": -5.62, "lower_mark_eV": -7.6, "upper_mark_eV": -1.4}, "In 5p": {"electrons_per_atom": 2.6, "centre_eV": -2.29, "lower_mark_eV": -5.7, "upper_mark_eV": -0.3}}, "states_at_the_fermi_level_per_eV_per_atom": 0.36, "mean_states_per_eV_per_atom_in_ranges_from_the_fermi_level": {"−1.5 to 0 eV": 0.43, "−0.3 to 0 eV": 0.43, "0 to 0.3 eV": 0.37, "0 to 1.5 eV": 0.41}, "shares_at_the_fermi_level_percent": {"In 5p": 54, "Sr 4d": 24, "In 5s": 6, "Ag 4d": 5, "the rest": 10}, "states_at_the_fermi_level_per_eV_per_atom_of_its_element": {"Sr 4d": 0.44, "Ag 4d": 0.046, "In 5s": 0.058, "In 5p": 0.49}}, "ground_state": {"method": "r²SCAN", "program": "our DFT code", "energy_above_hull_meV_per_atom": 47, "magnetic_order": "none"}, "notes_on_the_results": {"notes": ["Within 1.5 eV of the Fermi level the density of states, per eV and atom and averaged over about 0.1 eV, is highest (0.51) at −0.35 eV. Within 1.5 eV of the Fermi level it is lowest (0.28) at the upper end of that range.", "The remaining notes are on the crystal's structure and ground state.", "Another structure of this formula, one built by analogy with a form of SrAu₂In₂, in space group Pnma, lies 21 meV per atom below the crystal."]}, "run_times": {"this_property": ["Our DFT code, r²SCAN single point with density of states, 2 runs (5 atoms, 448 k-points, 2,925-point k-mesh for the density of states): 42 to 44 s each on 16 vCPUs (Intel Xeon).", "Of these, the runs added for the analysis of the shells (methods run: r²SCAN) used 11 vCPU-minutes.", "Of these, the runs added for the analysis of the Fermi level (methods run: r²SCAN) used 12 vCPU-minutes.", "A calculation may also rest on runs that weren't added for it."]}}